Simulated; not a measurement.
{"formula": "RbSb4F13", "space_group": "I4/m", "property": "band gap under pressure", "method": {"name": "r²SCAN+rVV10, from cells of slightly less and more volume with the shape and atoms relaxed, at 0 K", "program": "dft", "known_error": "In our tests of r²SCAN on nine mostly stiff crystals without moments, the gap's dE/d ln V was on average 1.0 eV from the measured one and its dE/dP 7 meV per GPa, though a soft crystal's error per GPa can be many times that."}, "notes": ["Its molecules, chains or layers are only weakly bound to one another, so the modulus, and any slope per GPa, is rough.", "The slopes leave out spin–orbit coupling, which can change them.", "The remaining notes are on the crystal's structure and ground state.", "The gap of a halide in r²SCAN+rVV10 is typically 25 to 35% too narrow, by our tests."], "caution": "Some of these results are doubtful; see the notes after them.", "structure": {"cell": {"a": 9.95, "c": 5.753}, "sites": [["Rb", "2a", 0, 0, 0], ["Sb", "8h", 0.2233, 0.4976, 0], ["F", "2b", 0, 0, 0.5], ["F", "8h", 0.0654, 0.6178, 0], ["F", "16i", 0.1151, 0.2087, 0.2596]], "relaxed_in": "r²SCAN+rVV10", "starting_structure": "a calculated one from the Materials Cloud three-dimensional crystals database, as copied in the data set Massive Atomic Diversity"}, "values": {"gap_slope_with_pressure_meV_per_GPa": -51.6, "gap_slope_with_log_volume_eV": 1.2, "least_direct_gap_slope_with_log_volume_eV": 0.97, "hydrostatic_bulk_modulus_GPa": 23.2}, "ground_state": {"method": "r²SCAN+rVV10", "program": "dft", "energy_above_hull_meV_per_atom": 71, "band_gap_eV": 5.18, "band_gap_with_spin_orbit_eV": 5.14, "magnetic_order": "none"}, "notes_on_the_results": {"notes": ["With 2% less and more volume (steps of 0.02 in ln V), and the shape and atoms relaxed, the pressure changes by +0.50 and −0.43 GPa, which is a bulk modulus of 23.2 GPa. Each 1% of volume changes a by 0.29% and c by 0.41%.", "The r²SCAN+rVV10 gap changes by −25 meV when squeezed and by +23 meV when stretched, so dE/d ln V is 1.20 eV and dE/dP is −51.6 meV per GPa.", "The least direct gap changes by −21 meV when squeezed and by +18 meV when stretched, so its dE/d ln V is 0.97 eV and its dE/dP is −41.7 meV per GPa.", "A small strain leads to a lower energy, so the structure may be unstable, and these results are for it with its symmetry kept.", "A slope of under 1 eV in the volume is within the method's error, so even its sign is unsure.", "The remaining notes are on the crystal's structure and ground state.", "The crystal lies 71 meV per atom above another structure of this formula, one built by analogy with a form of KSb₄F₁₃, in space group I-4."]}, "run_times": {"this_property": ["r²SCAN+rVV10 relaxation in a fixed cell, 5 runs (18 atoms, 160 k-points): from 7 s (1 step) to 19 s (5 steps) on 16 vCPUs (AMD EPYC), summing to 62 s.", "r²SCAN+rVV10 single point with band energies, 3 runs (18 atoms, 32 k-points, bands at 42 k-points): 8 to 10 s each on 16 vCPUs (AMD EPYC), summing to 26 s.", "Together these used 23 vCPU-minutes."]}}